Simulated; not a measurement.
{"formula": "CuInSiS4", "space_group": "I-4", "property": "surface energy and band edges", "of": {"face": "(1 0 0)", "termination": "half a plane of S, with S at 0.16 Å beneath it as cut"}, "method": {"name": "r²SCAN on a slab, with HSE06 for the band edges that are marked so", "program": "dft", "known_error": "In our tests on ten faces, ionisation energies were on average 0.4 eV off in HSE06 and 0.8 in r²SCAN, and up to 1.1 and 1.7 too low (MgO), and seven faces' affinities 0.3 and 0.4 eV off on average, and up to 0.9 and 1.2; the surface energy is untested."}, "notes": ["The band edges are the crystal's own, and leave out the face's states in the gap.", "The cut leaves half of one plane on each side, and a face that ends in a whole plane can have very different values.", "The cut breaks 3.7 Cu–S (2.30 Å) and 3.7 In–S (2.49 Å) bonds per nm², for the two new faces together.", "The slab is bare and stoichiometric. A learned potential (PET-OMat) chose its cut and starting positions, from which r²SCAN relaxed it, with its middle held. A reconstruction may have been missed.", "The remaining notes are on the crystal's structure and ground state.", "r²SCAN puts Cu's and Ag's filled d levels too high, so such a compound's gap is typically 0.6 to 1.1 eV too narrow, and can close."], "structure": {"cell": {"a": 5.597, "c": 9.74}, "sites": [["Cu", "2a", 0, 0, 0], ["In", "2b", 0, 0, 0.5], ["Si", "2c", 0, 0.5, 0.25], ["S", "8g", 0.2167, 0.2547, 0.1375]], "relaxed_in": "r²SCAN", "starting_structure": "a calculated one, made by putting other elements into a structure from the Materials Project or the Crystallography Open Database and relaxing it with the learned potential PET-OMat", "slab": {"atoms": 42, "thickness_A": 16.8, "surface_cell": {"a": 5.6, "b": 9.74, "gamma": 90.0}}}, "values": {"surface_energy_J_per_m2": 0.47, "ionisation_energy_eV": 6.46, "electron_affinity_eV": 4.62, "ionisation_energy_hse06_eV": 7.17, "electron_affinity_hse06_eV": 4.45, "gap_at_face_eV": 1.44, "filled_surface_states_above_valence_top_eV": 0.4, "tensile_surface_stress_averaged_over_directions_N_per_m": -0.2, "outer_atoms_move_out_from_slab_middle_A": {"S": 0.01}}, "ground_state": {"method": "r²SCAN", "program": "dft", "energy_above_hull_meV_per_atom": 0, "magnetic_order": "none"}, "run_times": {"this_property": ["The learned potential PET-OMat, first guess at the structure, which DFT may not use (7 atoms): 11 s on 4 vCPUs (AMD EPYC).", "The learned potential PET-OMat, screening and relaxations of candidate slabs, 4 runs (at most 128 atoms): from 52 s (1 face) to 7.2 min (13 faces) on 16 vCPUs (AMD EPYC), summing to 11 min.", "r²SCAN single point, 14 runs: from 12 s (28 atoms, 16 k-points, cell with vacuum) to 5.4 min (84 atoms, 42 k-points, cell with vacuum) on 16 vCPUs (AMD EPYC), summing to 13 min.", "r²SCAN single point, 8 runs: from 8 s (7 atoms, 108 k-points) to 28 s (28 atoms, 4 k-points, cell with vacuum) on 4 vCPUs (AMD EPYC), summing to 2.4 min.", "r²SCAN relaxation in a fixed cell, 6 runs (cell with vacuum): from 21 s (28 atoms, 6 k-points, 6 steps) to 42 s (42 atoms, 9 k-points, 8 steps) on 16 vCPUs (AMD EPYC), summing to 2.9 min.", "r²SCAN single point with band energies, 3 runs (42 atoms, cell with vacuum): from 37 s (12 k-points, bands at 18 k-points) to 50 s (12 k-points, bands at 20 k-points) on 16 vCPUs (AMD EPYC), summing to 2.1 min.", "r²SCAN single point with band energies (7 atoms, 4×4×4 k-mesh, bands at 1 k-point): 8 s on 4 vCPUs (AMD EPYC).", "HSE06 single point with band energies (7 atoms, 4×4×4 k-mesh, bands at 1 k-point): 17 s on 16 vCPUs (AMD EPYC).", "HSE06 single point, 3 runs (28 atoms, cell with vacuum): from 27 s (4 k-points) to 63 s (6 k-points) on 16 vCPUs (AMD EPYC), summing to 2.0 min.", "Together these used 8.3 vCPU-hours.", "These runs were for 5 cuts of its faces together."]}}